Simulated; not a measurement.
{"formula": "Ti3P2S8", "space_group": "P-3m1", "property": "Bader charges", "method": {"name": "r²SCAN+rVV10, with Bader's analysis of the density", "program": "our DFT code", "known_error": "In our tests on over 100 crystals, our DFT code's and VASP's mean charges of an element differed by 0.01 e in the median, and by about 0.3 e at most, in perchlorates, where our DFT code's match a calculation with all the electrons."}, "notes": ["Sites are numbered by element in the order of the structure's list, and are given only where an element's atoms differ by 0.05 e or more.", "A Bader charge is not an oxidation state: in a salt it's usually smaller, and in an alloy it also counts how the atoms share the space.", "Our own script averages the atoms' charges, and gives any maximum of the density on a bond between two like atoms of a non-metal or metalloid to those atoms.", "Electrons between the atoms, as in an electride, count as an atom's unless the density has a maximum there.", "The remaining notes are on the crystal's structure and ground state.", "Without a U, r²SCAN+rVV10 can turn an insulating sulfide or selenide with moments into a metal, as r²SCAN did GaV₄S₈ in our tests, though most such metals had no gap in HSE06 either.", "r²SCAN+rVV10 can give a metal moments that are too large, or that the real one lacks, and can choose the wrong order."], "structure": {"cell": {"a": 6.932, "c": 7.063}, "sites": [["Ti", "3e", 0.5, 0, 0], ["P", "2d", "1/3", "2/3", 0.3465], ["S", "2d", "1/3", "2/3", 0.8092], ["S", "6i", 0.1725, 0.8275, 0.2159]], "relaxed_in": "r²SCAN+rVV10", "starting_structure": "a calculated one from the Open Quantum Materials Database"}, "values": {"mean_charges_e": {"Ti": 1.75, "P": 0.89, "S": -0.88}, "charges_of_unlike_sites_e": {"S1": -1.05, "S2": -0.82}, "mean_basin_volumes_Å3": {"Ti": 9.3, "P": 19.7, "S": 28.0}}, "ground_state": {"method": "r²SCAN+rVV10", "program": "our DFT code", "energy_above_hull_meV_per_atom": 128, "magnetic_order": "ferromagnetic"}, "run_times": {"this_property": ["Our DFT code, r²SCAN+rVV10 single point with Bader charges (13 atoms, 384 k-points, spin-polarised): 35 s on 16 vCPUs (AMD EPYC)."]}}